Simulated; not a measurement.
{"formula": "Mg3Ni4Sn2", "space_group": "P-3m1", "property": "Bader charges", "method": {"name": "r²SCAN, with Bader's analysis of the density", "program": "our DFT code", "known_error": "In our tests on over 100 crystals, our DFT code's and VASP's mean charges of an element differed by 0.01 e in the median, and by about 0.3 e at most, in perchlorates, where our DFT code's match a calculation with all the electrons."}, "notes": ["Sites are numbered by element in the order of the structure's list, and are given only where an element's atoms differ by 0.05 e or more.", "A Bader charge is not an oxidation state: in a salt it's usually smaller, and in an alloy it also counts how the atoms share the space.", "Our own script averages the atoms' charges, and gives any maximum of the density on a bond between two like atoms of a non-metal or metalloid to those atoms.", "Electrons between the atoms, as in an electride, count as an atom's unless the density has a maximum there.", "The values leave out spin–orbit coupling."], "structure": {"cell": {"a": 4.322, "c": 8.265}, "sites": [["Mg", "1a", 0, 0, 0], ["Mg", "2d", "1/3", "2/3", 0.4247], ["Ni", "2c", 0, 0, 0.3378], ["Ni", "2d", "1/3", "2/3", 0.1108], ["Sn", "2d", "1/3", "2/3", 0.7918]], "relaxed_in": "r²SCAN", "starting_structure": "a calculated one from the Alexandria database"}, "values": {"mean_charges_e": {"Mg": 1.57, "Ni": -0.98, "Sn": -0.39}, "charges_of_unlike_sites_e": {"Mg1": 1.6, "Mg2": 1.55, "Ni1": -1.19, "Ni2": -0.77}, "mean_basin_volumes_Å3": {"Mg": 5.6, "Ni": 18.1, "Sn": 22.2}}, "ground_state": {"method": "r²SCAN", "program": "our DFT code", "energy_above_hull_meV_per_atom": 65, "magnetic_order": "none"}, "run_times": {"this_property": ["Our DFT code, r²SCAN single point with Bader charges (9 atoms, 882 k-points): 26 s on 4 vCPUs (AMD EPYC)."]}}